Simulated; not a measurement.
{"formula": "VRu", "space_group": "Pm-3m", "property": "phonon-limited electrical resistivity", "method": {"name": "An attempt at harmonic phonons and their coupling to the electrons by linear response in r²SCAN, without spin–orbit coupling", "program": "dft", "known_error": "In our tests, several metals that have been made had an imaginary phonon in PBEsol, and of the 48 that didn't, three had one in r²SCAN."}, "notes": ["The run wasn't on the structure given, but on the one to which it relaxes again in r²SCAN without moments.", "The remaining notes are on the crystal's structure and ground state.", "A real form can lie above another if it is made at high pressure or temperature. DFT can also misrank two forms, as r²SCAN puts rutile above anatase, and hcp Co above bcc.", "r²SCAN can give a metal moments that are too large, or that the real one lacks, and can choose the wrong order."], "values": {"resistivity_300K_microohm_cm": null}, "structure": {"cell": {"a": 2.997}, "sites": [["V", "1a", 0, 0, 0], ["Ru", "1b", 0.5, 0.5, 0.5]], "relaxed_in": "r²SCAN", "starting_structure": "a calculated one from the Materials Project"}, "ground_state": {"method": "r²SCAN", "program": "dft", "energy_above_hull_meV_per_atom": 16, "magnetic_order": "ferromagnetic"}, "notes_on_the_results": {"notes": ["No value is given. The ground state has moments, which a run in PBEsol didn't keep, and this calculation is of the crystal without them.", "In r²SCAN it has an imaginary harmonic phonon, of 6.8i meV at q = (0.2, 0.2, 0.2) in the reciprocal axes of the cell that is given. The crystal may distort, or be held by its atoms' own motion, or the functional may be wrong. In that phonon, Ru has 57% of the atoms' mean square displacement and V 43%. Of the mean square motion between Ru and its nearest neighbours (V), 21% is along the bonds and the rest across them. The run stops at the first plainly imaginary phonon, so any that it hadn't reached may be more so.", "The remaining notes are on the crystal's structure and ground state.", "Another structure of this formula, one from OQMD in space group Pmma, lies 6 meV per atom below the crystal."]}, "run_times": {"this_property": ["r²SCAN single point (2 atoms, 500 k-points): 2 s on 4 vCPUs (AMD EPYC).", "r²SCAN relaxation, 2 runs (2 atoms): 13 s (3,456 k-points, 5 steps) and 16 s (8,788 k-points, 4 steps) on 4 vCPUs (AMD EPYC).", "r²SCAN DFPT electron–phonon coupling with its ground state, Boltzmann resistivity and Eliashberg equations, stopped early after an imaginary phonon, 2 runs (2 atoms): 5.5 min (15×15×15 k-mesh, 5×5×5 q-mesh) and 6.8 min (1,458 k-points, 54-point q-mesh) on 16 vCPUs (AMD EPYC).", "Together these used 3.3 vCPU-hours."]}}